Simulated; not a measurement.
{"formula": "Cu2CdI3Br", "space_group": "Cm", "property": "effective masses", "method": {"name": "r²SCAN+rVV10 without spin–orbit coupling or phonons, as the bare bands' conductivity masses, averaged over each edge's carriers at 300 K", "program": "The DFT code and BoltzTraP2 26.3.1", "known_error": "In our tests against HSE06 with spin–orbit coupling, r²SCAN's mean masses were 8% off for the electrons of 12 semiconductors and 13% off for the holes of nine, which were mostly too light."}, "notes": ["A carrier's mass is the harmonic mean over directions.", "The distance to the next band is the least at one k-point, among the states within 0.1 eV of the edge.", "Spin–orbit coupling on its heavy atoms can change the masses markedly.", "The remaining notes are on the crystal's structure and ground state.", "r²SCAN binds monovalent Cu in halides too weakly against divalent Cu and the metal, by 0.3 to 0.5 eV for each Cu atom in our tests against measurement. So it makes the real CuCl, CuBr and CuI unstable, and halides with less Cu too stable.", "r²SCAN+rVV10 puts Cu's and Ag's filled d levels too high, so such a compound's gap is typically 1 to 2 eV too narrow, and can close.", "With spin–orbit coupling a gap in r²SCAN+rVV10 is usually too narrow, so it needn't be nearer the real one than the gap without."], "values": {"electron_mass_mₑ": 0.26, "electron_masses_by_direction_mₑ": {"along b": 0.23, "at 9° from c": 0.26, "at 9° from the normal to the bc plane": 0.28}, "electron_density_of_states_mass_mₑ": 0.25, "effective_density_of_conduction_states_at_300_K_per_cm3": 3.1e+18, "conduction_bottom_at": "Γ", "distance_to_the_next_conduction_band_eV": 1.53, "hole_mass_mₑ": 1.5, "hole_masses_by_direction_mₑ": {"at 9° from [101]": 0.9, "along b": 1.8, "at 26° from c": 2.4}, "hole_density_of_states_mass_mₑ": 2.3, "effective_density_of_valence_states_at_300_K_per_cm3": 9e+19, "valence_top_at": "Γ", "distance_to_the_next_valence_band_eV": 0.0}, "structure": {"cell": {"a": 8.473, "b": 8.412, "c": 6.073, "beta": 91.36}, "sites": [["Cu", "4b", 0, 0.2479, 0], ["Cd", "2a", 0.2438, 0, 0.4868], ["I", "2a", 0.5198, 0, 0.2447], ["I", "4b", 0.2461, 0.2688, 0.756], ["Br", "2a", 0.991, 0, 0.2237]], "relaxed_in": "r²SCAN+rVV10", "starting_structure": "a calculated one from the Open Quantum Materials Database"}, "ground_state": {"method": "r²SCAN+rVV10", "program": "dft", "energy_above_hull_meV_per_atom": 57, "magnetic_order": "none"}, "run_times": {"this_property": ["r²SCAN+rVV10 single point with band energies, 2 runs (7 atoms, 45 k-points): 12 s (bands at 1 k-point) and 34 s (bands at 72 k-points) on 4 vCPUs (Intel Xeon).", "r²SCAN+rVV10 single point with band energies, 4 runs (7 atoms, 45 k-points): from 21 s (bands at 258 k-points) to 37 s (bands at 320 k-points) on 16 vCPUs, summing to 1.8 min.", "BoltzTraP2, band interpolation and Boltzmann transport (7 atoms, 4 bands, 591 irreducible k-points): 5 s on 4 vCPUs (AMD EPYC).", "Together these used 31 vCPU-minutes."]}}